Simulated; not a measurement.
{"formula": "Rb4PoO4", "space_group": "P-1", "property": "refractive index and optical absorption", "method": {"name": "r²SCAN by independent particles, moved to HSE06's gap, without excitons, local fields, phonons or spin–orbit coupling", "program": "dft", "known_error": "In our tests on 54 crystals with direct gaps over 1.2 eV, it missed the refractive index measured below the gap by 3% on average, while Abbe numbers were about a quarter too high, and absorption near the edge was often only half the measured."}, "notes": ["If p, d or f levels of Po form a band edge, spin–orbit coupling mixes them, which can brighten a weak or forbidden transition, though not one that parity forbids.", "The onsets share the error of HSE06's gap. In our tests on 150 semiconductors to which it gave 1 to 4 eV, HSE06 missed the measured gap by 0.3 eV on average, and was up to about 1 eV too narrow in ionic ones.", "Coordinates of k are in the reciprocal axes of the conventional cell.", "The remaining notes are on the crystal's structure and ground state.", "Nearly all the compounds of Po from which the hull is built are copies of like elements' compounds, so a missing competing phase is likelier than usual.", "With spin–orbit coupling a gap in r²SCAN is usually too narrow, so it needn't be nearer the real one than the gap without."], "caution": "Some of these results are doubtful; see the notes after them.", "structure": {"cell": {"a": 6.955, "b": 7.03, "c": 10.243, "alpha": 74.67, "beta": 70.93, "gamma": 64.51}, "sites": [["Rb", "2i", -0.0013, 0.2248, 0.0526], ["Rb", "2i", 0.07, 0.263, 0.667], ["Rb", "2i", 0.2605, 0.7321, 0.5387], ["Rb", "2i", 0.4616, 0.7011, 0.1226], ["Po", "2i", 0.3621, 0.1841, 0.2742], ["O", "2i", 0.1456, 0.028, 0.2961], ["O", "2i", 0.2175, 0.4249, 0.136], ["O", "2i", 0.3285, 0.4128, 0.3947], ["O", "2i", 0.3401, 0.9438, 0.8711]], "relaxed_in": "r²SCAN", "starting_structure": "a guess, made by putting other elements into another crystal's structure, with its cell estimated from like compounds, by learned potentials and a fit to DFT's volumes"}, "values": {"refractive_index_at_long_wavelengths": 1.83, "electronic_permittivity": 3.35, "refractive_index_at_589_nm": 1.9, "refractive_index_at_589_nm_by_polarisation": {"at 43° from c": 1.84, "at 34° from a": 1.91, "at 25° from b": 1.96}, "birefringence_at_long_wavelengths": 0.102, "birefringence_at_589_nm": 0.12, "abbe_number": 14, "onset_of_direct_absorption_at_1_per_μm_eV": 3.33, "onset_above_band_gap_eV": 0.03, "onset_of_direct_absorption_at_10_per_μm_eV": 3.44, "direct_absorption_at_589_nm_per_μm": 0, "efficiency_of_an_ideal_solar_cell_0.5_μm_thick_by_direct_absorption_percent": 2.1}, "ground_state": {"method": "r²SCAN", "program": "dft", "energy_above_hull_meV_per_atom": 0, "magnetic_order": "none"}, "notes_on_the_results": {"notes": ["Every transition is moved up by 0.68 eV, which makes the least direct gap 3.33 eV, as in HSE06. The band gap in HSE06 is 3.30 eV, and without phonons nothing is absorbed between the two.", "The transition across r²SCAN's least direct gap, at a point near k = (0.4, 0.3, 0.04), is weak: its Kane energy 2|p|²/m is 0.18 eV, as a mean over polarisations. The first transition at that point whose mean Kane energy is 1 eV or more lies 2.96 eV higher.", "The polarisations' onsets lie close together: their spread, from where one reaches 1 per μm to where all do, is 0.04 eV.", "Up to 10 eV, the mean ε₂, smoothed by 0.1 eV, has peaks of 1.5 at 3.8 eV, 2.9 at 5.2 eV, 3.9 at 7.6 eV and 3.1 at 8.3 eV.", "Spin–orbit coupling, which is left out, narrows the least direct gap by 0.13 eV, and may move the onsets by as much.", "The remaining notes are on the crystal's structure and ground state.", "Spin–orbit coupling narrows the gap in r²SCAN little, if at all. In our tests on such compounds of Pb, Bi or Po, that gap was typically 20 to 30% narrower than HSE06's, which may itself be too wide."]}, "run_times": {"this_property": ["HSE06 single point with band energies (18 atoms, 24 k-points, bands at 7 k-points): 56 s on 32 vCPUs (Intel Xeon).", "r²SCAN single point with independent-particle optics, 2 runs (18 atoms, 48 k-points): 25 s (1 k-point for the optics, 36 empty bands) and 2.3 min (79 empty bands, k·p interpolation between the k-points) on 16 vCPUs.", "Together these used 73 vCPU-minutes."]}}